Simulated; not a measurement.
{"formula": "Sc3Pt12Al", "space_group": "P4/mmm", "property": "optical response and colour of a metal", "method": {"name": "r²SCAN", "program": "dft", "known_error": "In our tests on 21 metals, its reflectance near 633 nm missed the measured one by 4 percentage points in the median, but by 19 to 28 in copper, TiN and AuAl₂, and in an earlier test by 38 in VN."}, "notes": ["The spectrum is that of independent particles, without local fields or spin–orbit coupling. The free electrons' damping isn't calculated, but taken as 0.1 eV. The transitions between bands are smeared by 0.1 eV, and their lifetimes, which would smooth peaks and dips, are left out.", "A reflectance is a flat surface's at normal incidence, and the colour is that of its mirror reflection in daylight. They and ε are means over polarisations. The film is free-standing and has that mean ε, and the sunlight is AM1.5G. The sphere is far smaller than the wavelength, and a value for a range is a mean over photon energy.", "The lowest plasmon is taken as the first energy at which ε₁ rises through zero with an ε₂ under 2, or under 5 if that zero is sharp. The strongest peak of energy loss can lie far higher. Over 8 eV ε₁ often grazes zero, so the plasmon can be many eV wide, and another zero could have counted. Its energy hasn't been tested against measurement."], "values": {"unscreened_plasma_energy_of_free_electrons_eV": 4.0, "least_unscreened_plasma_energy_over_polarisations_eV": 3.2, "polarisation_of_plasmon_and_onset": "across c", "lowest_plasmon_eV": 21.37, "interband_onset_eV": null, "reflectance_percent": {"450 nm": 63, "550 nm": 59, "633 nm": 54, "650 nm": 53}, "permittivity_at_633_nm": {"ε1": 16, "ε2": 27}, "interband_ε2": {"0.5 eV": 57, "0.75 eV": 37, "1 eV": 25, "1.25 eV": 26, "1.5 eV": 23, "2 eV": 28, "3 eV": 24, "5 eV": 8.7}, "colour_CIELAB": {"L*": 81, "a*": -2, "b*": -4, "C*": 4}, "sunlight_absorbed_by_an_opaque_piece_percent": 42, "daylight_through_a_10_nm_film_percent": 12, "width_of_hyperbolic_range_eV": 0.0, "absorption_of_a_small_sphere_in_water_um2_per_um3": {"400 to 700 nm": 7.8, "700 to 1350 nm": 4.6}, "mean_interband_ε2_from_800_to_2500_nm": 31}, "structure": {"cell": {"a": 3.962, "c": 15.78}, "sites": [["Sc", "1a", 0, 0, 0], ["Sc", "2g", 0, 0, 0.2529], ["Pt", "1c", 0.5, 0.5, 0], ["Pt", "1d", 0.5, 0.5, 0.5], ["Pt", "2h", 0.5, 0.5, 0.2535], ["Pt", "4i", 0, 0.5, 0.1265], ["Pt", "4i", 0, 0.5, 0.3801], ["Al", "1b", 0, 0, 0.5]], "relaxed_in": "r²SCAN", "starting_structure": "a calculated one from the Alexandria database"}, "ground_state": {"method": "r²SCAN", "program": "dft", "energy_above_hull_meV_per_atom": 3, "magnetic_order": "none"}, "notes_on_the_results": {"notes": ["The free electrons' plasma energy is 4.00 eV (4.4 across c and 3.2 along c). The plasmon is given for light polarised across c, where the crystal conducts best. That polarisation's ε₁ first rises through zero at 0.96 eV, but with an ε₂ of 26 that is too damped to count as a plasmon. The lowest zero that is sharp, or has little loss, is the plasmon at 21.37 eV.", "Up to 8 eV, the mean ε₂ of the transitions between bands has local peaks of 35 at 2.3 eV and 15 at 4.5 eV. For light polarised across c, the ε₂ of the transitions between bands is already over 1 at 0.3 eV, the lowest energy that is looked at, so no onset is given. A clear window, in which it stays under 1 just above the plasmon, is looked for only where the plasmon lies under 5 eV.", "The absorption of a small sphere of it in water has no strong, clear peak between 0.5 and 5 eV, but rises to 58 μm² per μm³ by 5 eV. The sphere's plasmon needs ε₁ near −3.5 and a small ε₂.", "From 4.29 eV to 4.45 eV, ε₁ is negative for one polarisation and positive for another, and that is the widest of several such stretches. But to count as hyperbolic it has to be larger in size than ε₂ in both, and no such range is 0.05 eV wide. Within that stretch it comes nearest at 4.40 eV, where ε is −2.4 + 15i across c and 0.77 + 15i along c."]}, "run_times": {"this_property": ["r²SCAN single point with independent-particle optics (16 atoms, 256 k-points, 128-point k-mesh for the optics, 278 bands, k·p interpolation between the k-points): 6.5 min on 4 vCPUs (Intel Xeon)."]}}